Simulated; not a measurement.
{"formula": "Rh4GaSb", "space_group": "Cmcm", "property": "plasma frequency and Fermi velocity", "method": {"name": "r²SCAN", "program": "The DFT code and BoltzTraP2 26.3.1", "known_error": "In our tests on 28 metals, its plasma frequencies missed the measured ones by 13% in the median and were mostly too high, most of all in the magnets Fe and FeSn, at 1.7 and 2.6 times the measured."}, "notes": ["BoltzTraP2 interpolated the bands from 204 irreducible k-points. The sums over the Fermi surface are at 300 K, without spin–orbit coupling. The plasma frequency is Drude's, unscreened. All electrons are taken to have one mean free path λ, which isn't calculated. Correlations that make electrons heavier are left out."], "structure": {"cell": {"a": 4.001, "b": 12.416, "c": 7.172}, "sites": [["Rh", "4a", 0, 0, 0], ["Rh", "4c", 0, 0.1566, 0.25], ["Rh", "8f", 0, 0.3425, 0.0221], ["Ga", "4c", 0, 0.518, 0.25], ["Sb", "4c", 0, 0.8123, 0.25]], "relaxed_in": "r²SCAN", "starting_structure": "a calculated one from the Alexandria database"}, "values": {"plasma_frequency_eV": 3.15, "rms_fermi_velocity_1e5_m_per_s": 2.82, "resistivity_times_mean_free_path_1e-16_ohm_m2": 15.5, "lowest_plasma_frequency_eV": 2.08, "highest_plasma_frequency_eV": 3.89, "resistivity_times_mean_free_path_along_best_axis_1e-16_ohm_m2": 11.1, "resistivity_times_mean_free_path_along_worst_axis_1e-16_ohm_m2": 28.8}, "ground_state": {"method": "r²SCAN", "program": "dft", "energy_above_hull_meV_per_atom": 37, "magnetic_order": "none"}, "notes_on_the_results": {"notes": ["The plasma frequency is 3.89 eV along c, 3.22 along a and 2.08 along b, with a root mean square of 3.15. On their own k-mesh, these sums have 0.71 states per eV and atom at the Fermi level.", "The resistivity times λ is 11.1 × 10⁻¹⁶ Ω m² along c, 14.6 along a and 28.8 along b, with a harmonic mean of 15.5."]}, "run_times": {"this_property": ["r²SCAN single point with band energies, 3 runs (12 atoms, 240 k-points): from 10 s (bands at 88 k-points) to 26 s (bands at 320 k-points) on 16 vCPUs (AMD EPYC), summing to 55 s.", "BoltzTraP2, band interpolation and Boltzmann transport, 2 runs (12 atoms, 7 bands): 4 s (88 irreducible k-points) and 5 s (204 irreducible k-points) on 4 vCPUs (AMD EPYC).", "Together these used 15 vCPU-minutes."]}}